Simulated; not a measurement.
{"formula": "Zn2Sn2SbAs3", "space_group": "C2", "property": "surface energy and band edges", "of": {"face": "(1 1 0)", "terminations": ["Zn, with As at 0.42 Å beneath it as cut", "As, with Zn at 0.63 Å beneath it as cut"]}, "method": {"name": "r²SCAN+rVV10 on a slab, with HSE06 for the band edges that are marked so", "program": "dft", "known_error": "We haven't tested such a face's values against measurement."}, "notes": ["The surface stress is rough: in our test on one face of a metal, it went from 0.8 to 1.9 N/m with the mesh and the thickness.", "The cut breaks 5.0 Zn–As (2.45 to 2.46 Å), 2.5 Sn–As (2.63 Å) and 2.5 Zn–Sb (2.61 Å) bonds per nm², for the two new faces together.", "The slab's two sides differ, so its energy and stress are their means, and any pair of numbers is in the order of the terminations.", "The slab is bare and stoichiometric. A learned potential (PET-OMat) chose its cut and starting positions, from which r²SCAN+rVV10 relaxed it, with its middle held. A reconstruction may have been missed.", "The remaining notes are on the crystal's structure and ground state.", "The ground state's two gaps alone don't show whether spin–orbit coupling has inverted the bands.", "With spin–orbit coupling a gap in r²SCAN+rVV10 is usually too narrow, unless the bands are inverted, so it needn't be nearer the real one than the gap without."], "caution": "Some of these results are doubtful; see the notes after them.", "values": {"mean_surface_energy_J_per_m2": 0.81, "ionisation_energy_eV": null, "electron_affinity_eV": null, "mean_tensile_surface_stress_averaged_over_directions_N_per_m": 1.2, "outer_atoms_move_out_from_slab_middle_A": [{"Zn": -0.89}, {"As": -0.11}]}, "structure": {"cell": {"a": 13.328, "b": 5.943, "c": 5.956, "beta": 116.46}, "sites": [["Zn", "4c", 0.1314, 0, 0.8672], ["Sn", "4c", 0.1276, 0.4761, 0.3874], ["Sb", "2a", 0, 0.7682, 0], ["As", "2b", 0, 0.2106, 0.5], ["As", "4c", 0.2498, 0.7372, 0.7707]], "relaxed_in": "r²SCAN+rVV10", "starting_structure": "a calculated one from the Open Quantum Materials Database", "slab": {"atoms": 32, "thickness_A": 21.3, "surface_cell": {"a": 5.96, "b": 7.3, "gamma": 114.0}}}, "ground_state": {"method": "r²SCAN+rVV10", "program": "dft", "energy_above_hull_meV_per_atom": 14, "magnetic_order": "none"}, "notes_on_the_results": {"notes": ["Once relaxed, the slab seems to have an electric field inside, which tilts its levels from one face to the other. So its levels are unreliable, and aren't given as values.", "Relaxing moves Zn atoms by up to 1.0 Å, so the values are of a face that has rearranged, and may no longer end as it was cut.", "The slab has no gap, because its faces have states of their own or charge passes between them. Moments or a larger reconstruction could open a gap and lower the energy.", "The values leave out spin–orbit coupling, which takes the crystal's gap from 0.17 to 0.06 eV, and can move both band edges. If it inverts the bands, the real face may have states that cross the gap.", "Another cut of this face, which the learned potential puts about as low or lower, wasn't calculated to the end or failed a check.", "The remaining notes are on the crystal's structure and ground state.", "In r²SCAN+rVV10, a gap as narrow as this crystal's is often half the real one, or less."]}, "run_times": {"this_property": ["The learned potential PET-OMat, first guess at the structure, which DFT may not use (8 atoms): 7 s on 4 vCPUs (Intel Xeon).", "The learned potential PET-OMat, screening and relaxations of candidate slabs, 4 runs (at most 128 atoms): from 42 s (1 face) to 4.9 min (15 faces) on 16 vCPUs (AMD EPYC), summing to 8.0 min.", "r²SCAN+rVV10 single point, 31 runs: from 24 s (24 atoms, 12 k-points, cell with vacuum) to 4.0 min (64 atoms, 40 k-points, cell with vacuum) on 16 vCPUs, summing to 52 min.", "r²SCAN+rVV10 single point, 7 runs: from 21 s (8 atoms, 150 k-points) to 3.4 min (8 atoms, 1,040 k-points) on 4 vCPUs (Intel Xeon), summing to 7.1 min.", "r²SCAN+rVV10 single point, 4 runs: from 4 s (16 atoms, 90 k-points) to 7 s (32 atoms, 100 k-points, cell with vacuum) on one H100 GPU, summing to 22 s.", "r²SCAN+rVV10 relaxation in a fixed cell (24 atoms, 16 k-points, cell with vacuum, 10 steps): 7 s on one H100 GPU.", "r²SCAN+rVV10 relaxation in a fixed cell, 13 runs (cell with vacuum): from 34 s (24 atoms, 16 k-points, 5 steps) to 6.5 min (48 atoms, 8 k-points, 17 steps) on 16 vCPUs, summing to 36 min.", "HSE06 single point with band energies, 2 runs (8 atoms, 75 k-points): 35 s (bands at 3 k-points) and 45 s (bands at 5 k-points) on 16 vCPUs.", "r²SCAN+rVV10 single point with band energies, 2 runs (8 atoms, bands at 1 k-point): 14 s (75 k-points) and 17 s (5×5×5 k-mesh) on 4 vCPUs (AMD EPYC).", "r²SCAN+rVV10 single point with band energies, 4 runs (64 atoms, cell with vacuum): from 3.5 min (15 k-points, bands at 18 k-points) to 4.5 min (15 k-points, bands at 22 k-points) on 16 vCPUs (AMD EPYC), summing to 16 min.", "HSE06 single point, 2 runs (24 atoms, 12 k-points, cell with vacuum): 20 to 23 min each on 16 vCPUs (AMD EPYC).", "HSE06 single point, 4 runs (48 atoms, 6 k-points, cell with vacuum): 30 to 52 min each on 32 vCPUs (AMD EPYC), summing to 2.5 h.", "Together these used 121 vCPU-hours and 29 s of an H100.", "These runs were for 8 cuts of its faces together."]}}